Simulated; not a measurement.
{"formula": "Mn2Si", "space_group": "Immm", "property": "electric field gradients and quadrupole couplings", "method": {"name": "r²SCAN", "program": "dft", "known_error": "In our tests on 74 crystals, none a known magnet or with a U, 83 quadrupole couplings lay typically 10% from the measured ones, but small ones can be far off, and in four salts with nearly degenerate d orbitals Fe's Mössbauer splittings were mostly 1.6 to 3 times too large."}, "notes": ["The gradients are for atoms at rest. Vzz is the tensor's principal value of largest size. A coupling is the size of eQVzz/h, for the isotope's tabulated quadrupole moment Q (Stone, IAEA, INDC(NDS)-0833, 2021).", "The gradients are those of the magnetic state, whose order, uneven filling of the orbitals or slight distortion can give a site a gradient or an asymmetry that the structure's symmetry forbids. Where it makes a site's atoms differ, the largest is given. An NQR line leaves out the hyperfine field of that order, which would split it.", "The remaining notes are on the crystal's structure and ground state.", "r²SCAN can give a metal moments that are too large, or that the real one lacks, and can choose the wrong order.", "r²SCAN's large moments on Mn made several metals' volumes over 5% too large in our tests."], "caution": "Some of these results are doubtful; see the notes after them.", "values": {"sites": {"Mn": {"Vzz_1e21_V_per_m2": 2.49, "asymmetry": 0.22, "Vzz_axis": "at 40° to its shortest bond (to Mn)", "isotope": "55Mn", "quadrupole_coupling_size_MHz": 19.8, "highest_NQR_line_MHz": 5.9}, "Si": {"Vzz_1e21_V_per_m2": 3.49, "asymmetry": 0.04}}}, "structure": {"cell": {"a": 2.789, "b": 3.578, "c": 7.626}, "sites": [["Mn", "4i", 0, 0, 0.3372], ["Si", "2a", 0, 0, 0]], "relaxed_in": "r²SCAN", "starting_structure": "a calculated one from the Alexandria database"}, "ground_state": {"method": "r²SCAN", "program": "dft", "energy_above_hull_meV_per_atom": 128, "magnetic_order": "antiferromagnetic"}, "notes_on_the_results": {"notes": ["By Löwdin's projections, Mn's d orbitals hold 5.80 electrons, and dxy + dx²−y² − (dxz + dyz)/2 − dz² is +0.18, with z along the axis of Vzz. These counts move charge from anions to cations, so they compare only between sites with like neighbours, and to about 0.03 electron. A positive imbalance makes Vzz more positive, but uneven p orbitals, which aren't counted, often outweigh it.", "At Si, a coarser mesh of k-points may change the gradient by up to a quarter, or by 0.04 × 10²¹ V/m² where it is small.", "The remaining notes are on the crystal's structure and ground state.", "The crystal's relaxation began in space group C2/m with 6 atoms in the primitive cell, and ended within 0.03 Å of the higher symmetry of space group Immm.", "Another structure of this formula, one built by analogy with a form of Ni₂Si, in space group Pnma, lies 50 meV per atom below the crystal.", "In its magnetic order, a distortion strains the crystal by up to 1.8% and shifts atoms by up to 0.01 Å, which is averaged out in the structure that is given."]}, "run_times": {"this_property": ["r²SCAN single point with electric field gradients, 2 runs (12 atoms, spin-polarised): 95 s (616 k-points) and 2.8 min (1,320 k-points) on 16 vCPUs (AMD EPYC).", "r²SCAN single point (12 atoms, 616 k-points, spin-polarised): 96 s on 16 vCPUs (AMD EPYC).", "Together these used 95 vCPU-minutes."]}}